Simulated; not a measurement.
{"formula": "BiGa2Te4", "space_group": "I4/m", "property": "refractive index and optical absorption", "method": {"name": "r²SCAN+rVV10 by independent particles, moved to HSE06's gap, without excitons, local fields, phonons or spin–orbit coupling", "program": "dft", "known_error": "In our test on PbTe, whose gap spin–orbit coupling nearly closes, this method falsely made it a solar cell of 28% efficiency."}, "notes": ["In a magnet one shift for all transitions is crude, and those within an ion's own shell, which colour many such crystals, are missing. With Bi, spin–orbit coupling could lower the edge by anything from almost nothing to about 1.2 eV, and no value from this spectrum is corrected for that. If p, d or f levels of Bi and Te form a band edge, spin–orbit coupling mixes them, which can brighten a weak or forbidden transition, though not one that parity forbids.", "Spin–orbit coupling, which is left out, may change the gap and this spectrum.", "The onsets share the error of HSE06's gap. We have no test on such magnets, and in our tests on 44 magnetic insulators of 3d metals HSE06 missed the measured gap by 0.7 eV on average.", "The remaining notes are on the crystal's structure and ground state.", "The ground state's two gaps alone don't show whether spin–orbit coupling has inverted the bands.", "Without spin–orbit coupling, the gap in r²SCAN+rVV10 of a compound of Pb, Bi or Po can be far wider than the real one, as it is in PbTe and Bi₂Te₃.", "With spin–orbit coupling a gap in r²SCAN+rVV10 is usually too narrow, unless the bands are inverted, so it needn't be nearer the real one than the gap without.", "r²SCAN+rVV10 can choose the wrong magnetic order, or give one to a crystal that really has none."], "caution": "Some of these results are doubtful; see the notes after them.", "values": {"refractive_index_at_long_wavelengths": 3.49, "electronic_permittivity": 12.2, "refractive_index_at_589_nm": 3.9, "refractive_index_at_589_nm_by_polarisation": {"across c": 4.06, "along c": 3.56}, "birefringence_at_long_wavelengths": 0.341, "birefringence_at_589_nm": 0.522, "abbe_number": null, "onset_of_direct_absorption_at_1_per_μm_eV": 1.17, "onset_above_band_gap_eV": 0.44, "onset_of_direct_absorption_at_10_per_μm_eV": 1.47, "direct_absorption_at_589_nm_per_μm": 9.1, "efficiency_of_an_ideal_solar_cell_0.5_μm_thick_by_direct_absorption_percent": 17.0}, "structure": {"cell": {"a": 8.193, "c": 6.784}, "sites": [["Bi", "2a", 0, 0, 0], ["Ga", "4d", 0, 0.5, 0.25], ["Te", "8h", 0.1868, 0.3377, 0]], "relaxed_in": "r²SCAN+rVV10", "starting_structure": "a calculated one from the Alexandria database"}, "ground_state": {"method": "r²SCAN+rVV10", "program": "dft", "energy_above_hull_meV_per_atom": 82, "magnetic_order": "antiferromagnetic"}, "notes_on_the_results": {"notes": ["Spin–orbit coupling takes much of r²SCAN+rVV10's gap, so this spectrum, which lacks it, may be far from the real one.", "Every transition is moved up by 0.33 eV, which makes the least direct gap 1.04 eV, as in HSE06. The band gap in HSE06 is 0.73 eV, and without phonons nothing is absorbed between the two.", "The transition across r²SCAN+rVV10's least direct gap is forbidden or nearly so: its Kane energy 2|p|²/m is under 0.01 eV. The first transition at that point whose mean Kane energy is 1 eV or more lies 1.41 eV higher.", "The polarisations' onsets lie close together: their spread, from where one reaches 1 per μm to where all do, is 0.07 eV.", "Up to 8 eV, the mean ε₂, smoothed by 0.1 eV, has peaks of 4.9 at 1.5 eV, 23 at 3.5 eV and 8.6 at 6.2 eV.", "Light of 589 nm lies above the direct gap, so the index there is the real part of a complex one, which we haven't tested and which can change fast with the wavelength. The mean index rises by 0.7794 from 656 to 486 nm, for an Abbe number of 3.7, which doesn't count, since the crystal absorbs at or near those wavelengths.", "Sunlight (AM1.5G) offers 58.9 mA/cm² above the band gap of 0.73 eV, of which a film 500 nm thick on a mirror, with no reflection at its front, absorbs 41.7 by direct transitions. With only the radiative loss of a perfect absorber with that gap, a film's efficiency would be 17.0%. With so indirect a gap a real film also absorbs with a phonon's help, as silicon does, and could be far more efficient.", "The order of its spins splits polarisations that the given structure makes alike, so the spread of the onsets is unsure, and the birefringence may owe something to that order.", "The remaining notes are on the crystal's structure and ground state.", "The crystal lies 82 meV per atom above another structure of this formula, one built by analogy with a form of BiGa₂Se₄, in space group P4/nnc.", "A non-collinear magnetic order, of which none was calculated, is likely to be lower."]}, "run_times": {"this_property": ["HSE06 single point with band energies (14 atoms, 18 k-points, bands at 11 k-points, spin-polarised): 43 s on 16 vCPUs (AMD EPYC).", "r²SCAN+rVV10 single point with independent-particle optics (14 atoms, 180 k-points, 184 bands, k·p interpolation between the k-points, spin-polarised): 3.7 min on 16 vCPUs (Intel Xeon).", "r²SCAN+rVV10 single point with independent-particle optics (14 atoms, 180 k-points, 1 k-point for the optics, 24 empty bands, spin-polarised): 2.8 min on 16 vCPUs (Intel Xeon).", "Together these used 1.9 vCPU-hours."]}}